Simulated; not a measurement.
{"formula": "KSi2P3", "space_group": "C2/c", "property": "point defect", "of": {"defect": "Si vacancy", "site": ["Si", "4e", 0, 0.0605, 0.25]}, "method": {"name": "HSE06 supercell at one k-point, with the atoms held where r²SCAN left them after a search in PBEsol, and corrected for its size", "program": "VASP 6.6.1, with our DFT code for the band gap and the permittivities, and pydefect 0.10.1 for the correction", "known_error": "This sort of defect wasn't checked systematically, but donors' levels deeper than 0.1 eV were 0.3 eV from measured ones on average, and anion vacancies' 0.5 eV."}, "notes": ["The remaining notes are on the crystal's structure and ground state.", "The gap in r²SCAN is typically 20 to 30% too narrow, by our tests."], "caution": "Some of these results are doubtful; see the notes after them.", "structure": {"cell": {"a": 10.17, "b": 10.169, "c": 21.15, "beta": 96.91}, "sites": [["K", "8f", 0.0791, 0.1877, 0.0678], ["K", "8f", 0.1703, 0.4371, 0.432], ["Si", "4e", 0, 0.0605, 0.25], ["Si", "4e", 0, 0.5643, 0.25], ["Si", "8f", 0.0311, 0.1876, 0.874], ["Si", "8f", 0.2191, 0.4376, 0.6265], ["Si", "8f", 0.2481, 0.1876, 0.75], ["P", "8f", 0.0786, 0.3129, 0.5637], ["P", "8f", 0.1019, 0.4306, 0.185], ["P", "8f", 0.1155, 0.0554, 0.6838], ["P", "8f", 0.1345, 0.1942, 0.3151], ["P", "8f", 0.1487, 0.3197, 0.8162], ["P", "8f", 0.1719, 0.0624, 0.9364]], "relaxed_in": "r²SCAN", "starting_structure": "a measured one from the Crystallography Open Database"}, "values": {"host_band_gap_eV": 1.68, "stable_charges": [2, 0, -2], "transition_levels": [{"charges": "+2/0", "above_valence_band_eV": 0.23, "below_conduction_band_eV": 1.45}, {"charges": "0/-2", "above_valence_band_eV": 1.66, "below_conduction_band_eV": 0.02}]}, "ground_state": {"method": "r²SCAN", "program": "our DFT code", "energy_above_hull_meV_per_atom": 0, "magnetic_order": "none"}, "notes_on_the_results": {"notes": ["Charges from +2 to −4 were calculated, in a supercell of 96 atoms whose images lie 10.2 Å apart. There, at one mean-value k-point, away from Γ, VASP relaxed 40 defect structures with PBEsol, and then, with r²SCAN, the best at each charge that the defect held. A relaxation stops, often at its first step in the second functional, once it is predicted to gain under 4 meV more in the first or 8 meV in the second, and that gain is counted. One that runs out of steps may have up to 50 meV left. The size correction (after Kumagai and Oba) uses a static permittivity of 8.9 to 11.3 by axis. Of three sites it is on the one that is lowest at a charge of −4, by 0.03 and 1.11 eV in PBEsol. Its other charges were started only there, and on another site its levels may differ. Of the five sites that Si has, only three were calculated.", "VASP then ran HSE06 on five of the defect's structures and on the perfect cell, with the atoms held. Those are the states that were stable in r²SCAN or might become so, and the hybrid hasn't tested any other charge. The valence-band top is the perfect cell's highest level, moved by r²SCAN's step from its k-point to the true top, and the gap of 1.7 eV is HSE06's by our DFT code.", "As the Fermi level rises through the gap, the defect's charge goes from +2 to 0, then −2. (+2/0) lies 0.23 eV above the valence-band top and 1.45 eV below the conduction-band bottom. It takes more than one electron at once (negative U), and there the charge +1 lies 0.10 eV higher. (0/−2) lies 1.66 eV above the valence-band top and 0.02 eV below the conduction-band bottom. It takes more than one electron at once (negative U), and there the charge −1 lies 0.32 eV higher.", "Counting from the valence-band top, the study from r²SCAN's energies, in the same gap, has (+2/0) at 0.34 eV; (0/−2) at 1.64 eV.", "At a charge of −2, its 4 nearest P (at first 2.27 Å away) move by up to 0.1 Å outwards and 0.7 Å inwards, and two P have formed a bond of 2.24 Å. At a charge of 0, one P atom nearby moves 2.3 Å, into the empty site, and then has 3 P at 2.19 to 2.23 Å. At a charge of +2, one P atom nearby moves 2.2 Å, into the empty site, and then has 3 P at 2.22 Å.", "At a charge of −2 or above, the vacancy's holes can bond the anions around it in many ways. So further starting structures brought those anions together, or moved one towards the empty site. The most promising new structures, if any, were also relaxed in r²SCAN, and count where it finds them clearly lower. A still lower one isn't ruled out. That near the valence-band top, and at so high a charge, (+2/0) may not lie in the gap at all, given the error of the correction for the cell's size. That near the conduction-band bottom, and at so high a charge, (0/−2) may not lie in the gap at all, given the error of the correction for the cell's size. Not every starting structure settled in the search for a distortion that traps a hole at a charge of −2, so a lower state at a charge of −1 may have been missed.", "At a charge of 0 and +2 it has in effect become P on Si's site beside a vacancy of P. No barrier to that change was calculated, so a plain vacancy may persist, with other levels. Only the nearest neighbours are listed, so longer bonds may be left out."]}, "run_times": {"this_property": ["Our DFT code, r²SCAN single point (48 atoms, 15 k-points): 9 s on 16 vCPUs (AMD EPYC).", "Our DFT code, HSE06 single point with band energies (48 atoms, 9 k-points, bands at 1 k-point): 3.2 min on 32 vCPUs (Intel Xeon).", "Our DFT code, r²SCAN single point with band energies (48 atoms, 18 k-points, bands at 4 k-points): 28 s on 4 vCPUs (Intel Xeon 6975P-C).", "Our DFT code, r²SCAN DFPT Γ-point phonons, permittivity and Born charges with their ground state (48 atoms, 24 k-points, further k-points of its own for the field's response): 5.1 min on 16 vCPUs (AMD EPYC).", "pydefect, finite-size charge corrections, 44 runs: 2 to 4 s each on 4 vCPUs, summing to 2.0 min.", "Its runs, timed or not, include those on the perfect crystal, and the semilocal search for the defect's structures."]}}